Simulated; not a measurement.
{"formula": "SrHfSi3O9", "space_group": "P-6c2", "property": "point defect", "of": {"defect": "Nb on Hf's site"}, "method": {"name": "HSE06 supercell at one k-point, with the atoms held where r²SCAN left them after a search in PBEsol, and corrected for its size", "program": "VASP 6.6.1, with our DFT code for the band gap and the permittivities, and pydefect 0.10.1 for the correction"}, "notes": ["Where Nb has a partly filled d or f shell, its levels are less sure, since its structures and spins come from semilocal functionals, and a hybrid too can misplace such a shell.", "Each charge's spin was chosen at a k-point that splits degenerate levels, and in PBEsol unless another came close there, so a higher one may be the true one. Only the nearest neighbours are listed, so longer bonds may be left out.", "The remaining notes are on the crystal's structure and ground state.", "The gap in r²SCAN is typically 20 to 30% too narrow, by our tests."], "caution": "Some of these results are doubtful; see the notes after them.", "structure": {"cell": {"a": 6.622, "c": 10.036}, "sites": [["Sr", "2a", 0, 0, 0], ["Hf", "2c", "1/3", "2/3", 0], ["Si", "6k", 0.4333, 0.052, 0.25], ["O", "6k", 0.419, 0.2912, 0.25], ["O", "12l", 0.0877, 0.394, 0.1157]], "relaxed_in": "r²SCAN", "starting_structure": "a guess, made by putting other elements into another crystal's structure, and relaxing or resizing it with learned potentials"}, "values": {"host_band_gap_eV": 6.54, "stable_charges": [1, 0, -1], "transition_levels": [{"charges": "+1/0", "above_valence_band_eV": 3.84, "below_conduction_band_eV": 2.71}, {"charges": "0/-1", "above_valence_band_eV": 5.21, "below_conduction_band_eV": 1.34}]}, "ground_state": {"method": "r²SCAN", "program": "our DFT code", "energy_above_hull_meV_per_atom": 2, "magnetic_order": "none"}, "notes_on_the_results": {"notes": ["Charges from +1 to −3 were calculated, in a supercell of 84 atoms whose images lie 10.0 Å apart. There, at one mean-value k-point, away from Γ, VASP relaxed 18 defect structures with PBEsol, and then, with r²SCAN, the best at each charge that the defect held. A relaxation stops, often at its first step in the second functional, once it is predicted to gain under 4 meV more in the first or 8 meV in the second, and that gain is counted. One that runs out of steps may have up to 50 meV left. The size correction (after Kumagai and Oba) uses a static permittivity of 8.3.", "VASP then ran HSE06 on three of the defect's structures and on the perfect cell, with the atoms held. Those are the states that were stable in r²SCAN or might become so, with any other spin that lay lowest in PBEsol but that neither of the two could hold, and the hybrid hasn't tested any other charge. The valence-band top is the perfect cell's highest level, moved by r²SCAN's step from its k-point to the true top, and the gap of 6.5 eV is HSE06's by our DFT code. These values leave out spin–orbit coupling, which hardly changes the ground state's gap.", "As the Fermi level rises through the gap, the defect's charge goes from +1 to 0, then −1. (+1/0) lies 3.84 eV above the valence-band top and 2.71 eV below the conduction-band bottom. (0/−1) lies 5.21 eV above the valence-band top and 1.34 eV below the conduction-band bottom.", "Counting from the valence-band top, the study from r²SCAN's energies, in the same gap, has (+1/0) at 4.05 eV; (0/−1) at 5.29 eV.", "At a charge of +1, it has 6 O at 2.00 Å, where Hf had 6 O at 2.08 Å. At a charge of 0, with one unpaired electron and 94% of the atoms' spin on one Nb, it has 6 O at 2.07 Å, where Hf had 6 O at 2.08 Å. At a charge of −1, with two unpaired electrons and 96% of the atoms' spin on one Nb, it has 6 O at 2.13 to 2.21 Å, where Hf had 6 O at 2.08 Å.", "HSE06 often makes so wide a gap too narrow, by a few tenths of an eV or, in the widest, by over 2 eV, so levels may lie further from one edge or both than is given, and one just inside the true gap may be missed."], "on_the_method": {"known_error": "Twenty donors' levels were 0.13 eV from measured ones on average, but the eight deeper than 0.1 eV were 0.3 off and the worst 1.2."}}, "run_times": {"this_property": ["Our DFT code, r²SCAN single point (28 atoms, 48 k-points): 16 s on 4 vCPUs (Intel Xeon).", "Our DFT code, HSE06 single point with band energies (28 atoms, 18 k-points, bands at 1 k-point): 89 s on 16 vCPUs (Intel Xeon).", "Our DFT code, r²SCAN single point with band energies (28 atoms, 75 k-points, bands at 4 k-points): 23 s on 4 vCPUs (Intel Xeon).", "Our DFT code, r²SCAN DFPT Γ-point phonons, permittivity and Born charges with their ground state (28 atoms, 48 k-points, further k-points of its own for the field's response): 80 s on 16 vCPUs (AMD EPYC).", "pydefect, finite-size charge corrections, 21 runs: 1 to 3 s each on 4 vCPUs, summing to 52 s.", "Its runs, timed or not, include those on the perfect crystal, and the semilocal search for the defect's structures."]}}